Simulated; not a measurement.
{"film": "amorphous In–Ga–Zn oxide (In:Ga:Zn = 1:3:2)", "defect": "one added H", "method": "Plane-wave PAW DFT in VASP 6.6.1, with the potentials In_d, Ga_d_GW, Zn, O and H, at 450 eV, in a periodic amorphous cell of about 72 metal atoms, made self-consistent at the one k-point (¼, ¼, ¼). Each run begins with a rough one in PBEsol, which in a charged cell gives a BRMIX warning, as it starts from neutral atoms. Every run is a single point at a structure that r²SCAN relaxed in our DFT code, in a cell that a learned potential had quenched. A defect's structure is a minimum from a search about one site. It needn't be the lowest there, nor its charge the stable one. The cell has one defect for about 100 O, and a uniform background cancels any charge. Its O are matched to the perfect film's by the least movement, which also names any vacant site, and a distance from the defect is from the nearest of that site and its H. The O K edge is the absorption of X-rays by one O's 1s electron, in the dipole approximation, as the mean of three polarisations. The cell is made self-consistent, without spin, with a whole 1s electron or half of one taken from that O and from the cell, in the meta-GGA r²SCAN or LAK. With that density held, the empty levels are found at four special k-points. A line's energy is its level, plus the cost in total energy of the whole hole in the same functional, plus one constant for each method, which puts crystalline ZnO's highest peak at 537.6 eV, the median of seven published spectra, which span 1.1 eV. Lines are Gaussians, 1 eV wide at half height, and there are no vibrations or excitations of a second electron. Everything is for 528 to 548 eV. The edge is where the cross-section first reaches 0.25 Mb, the mean energy is weighted by it, and a peak is a maximum that stands out by 3% of the highest. An initial-state shift is the depth of r²SCAN's 1s level with no hole, less the mean in the perfect cell. For that, the levels of the half of the atoms that lie furthest from the defect are aligned with the perfect cell's. The O is the hydroxyl's, or at a vacancy the one within 4 Å whose level the vacancy changes most, up or down. It's compared with the O at the same site of the perfect film. A film's spectrum would be the mean over all its O. The initial-state shifts aren't corrected for the charged defect's periodic images or background. In, Ga and Zn count as bonded to O within 2.65, 2.35 and 2.5 Å, and to H within 2.45, 2.2 and 2.25, and H to O within 1.3.", "film's_making": "The film is modelled by 8 cubic, periodic and stoichiometric cells of 168 atoms, with no surface and no hydrogen of their own. A learned potential cooled each from a melt, at 10 K/ps from 1,900 to 700 K, at no pressure. r²SCAN relaxed the cells to zero pressure, though a cube keeps a shear stress of about 1 GPa, and aged them: it put a vacancy (neutral, and +2) or a proton at each O, or a hydride beside each metal atom, relaxed, undid that and relaxed again, and kept any form that was over 0.04 eV lower with no O–O or metal–metal bond. A wider search can still find lower ones. A sputtered or ALD film isn't made so, and its structure may differ.", "known_errors": "At three sites in r²SCAN with a whole hole, a 3×3×3 mesh in place of the four k-points changed the cross-section by 1% on average, and moved the edge and peaks by at most 0.1 eV, though a faint peak can come or go. No larger cell was tried, and no second code has repeated a spectrum.", "lab_check": "Six measured peaks of crystalline β-Ga₂O₃, In₂O₃ and Mg(OH)₂ were compared with our nearest ones. On the scale that we had fixed beforehand, from the highest peaks of ZnO and MgO, r²SCAN's with a whole hole were 1.0 eV off on average, or 30% of the peaks' spacing, which misses our bar of 15%. That matched different peaks of MgO, so after seeing the spectra we set the scale here on ZnO alone. On it the miss is 0.5 eV (15%) with a whole hole in either functional, which is no fresh test. Half a hole does as well on the oxides, but gives no separate first peak in the hydroxide. The heights weren't checked, and we found no measured spectrum of a film like these or of a defect.", "series": "O K edges: added H atoms in amorphous In–Ga–Zn oxide (In:Ga:Zn = 1:3:2)", "cell": {"name": "cell 8, site 142", "atoms_with_no_defect": "In12 Ga36 Zn24 O96", "side_Å": 12.84, "film's_density_g/cm³": 5.48}, "charge": "+1", "hydrogen_is": "a hydroxyl", "atoms_within_4_Å_of_the_defect_or_described_below,_by_their_numbers_in_this_cell,_xyz_in_Å": "H 168: 0.00 0.00 0.00; O 144: 0.70 0.67 0.11; O 140: -1.62 -0.62 -0.55; Ga 41: 0.19 2.43 0.19; Zn 62: 2.56 0.20 0.06; Ga 16: -2.18 1.03 -1.17; Ga 32: -1.10 -2.17 -1.54; O 97: 1.73 -1.50 1.75; O 142: -1.65 2.37 0.05; O 134: 0.24 -2.86 -0.50; Zn 58: -2.54 -0.97 1.29; Zn 64: 0.25 -2.72 1.43; Zn 70: 1.35 -0.26 3.07; O 139: -1.30 1.68 -2.65; O 86: 2.94 -1.50 -0.85; O 138: -1.39 -2.15 2.28; O 151: -0.30 -1.58 -3.10; O 74: -0.02 1.10 3.38; Zn 67: -0.23 0.25 -3.57; O 119: -2.97 0.70 2.18; O 76: 0.93 3.26 1.63; O 93: 1.19 3.44 -0.95; Ga 45: 1.94 -3.04 -1.14; O 124: 3.52 1.08 -1.37", "O": "atom 144", "is": "a hydroxyl's O", "neighbours_(and_how_many_O_each_metal_has)": "Ga at 1.83 Å (4 O), Zn at 1.92 Å (4 O); H at 0.981 Å", "from_the_defect_Å": 0.98, "in_the_perfect_film": "Ga at 1.80 Å (4 O), Zn at 1.87 Å (4 O), Zn at 1.99 Å (3 O)", "moved_from_there_Å": 0.44, "initial-state_shift_in_r²SCAN_eV": 0.96, "of_which_the_change_from_the_perfect_film_eV": 1.11, "absorption_in_the_perfect_film": {"cross-section_in_Mb_at_every_0.5_eV_from_528_eV": {"r²SCAN, whole hole": "0.00 0.00 0.00 0.00 0.00 0.00 0.03 0.09 0.17 0.30 0.55 0.87 1.06 1.05 1.01 0.99 0.91 0.91 0.99 0.97 0.77 0.54 0.43 0.41 0.38 0.34 0.34 0.38 0.39 0.39 0.42 0.44 0.43 0.46 0.48 0.45 0.42 0.40 0.41 0.40 0.37", "r²SCAN, half a hole": "0.00 0.00 0.00 0.00 0.00 0.01 0.04 0.09 0.15 0.25 0.42 0.68 0.87 0.97 1.12 1.06 0.92 1.05 1.22 1.22 1.07 0.86 0.70 0.60 0.48 0.43 0.46 0.48 0.48 0.49 0.50 0.49 0.52 0.56 0.55 0.50 0.46 0.47 0.48 0.44 0.41", "LAK, whole hole": "0.00 0.00 0.00 0.00 0.00 0.01 0.04 0.10 0.18 0.33 0.60 0.89 1.05 1.03 0.97 0.94 0.91 0.93 0.95 0.89 0.70 0.49 0.41 0.40 0.38 0.34 0.33 0.36 0.37 0.38 0.41 0.43 0.43 0.46 0.46 0.43 0.40 0.39 0.40 0.39 0.35"}, "peaks_in_eV_(and_Mb)": {"r²SCAN, whole hole": "534.2 (1.08), 537.2 (1.00), 544.9 (0.48)", "r²SCAN, half a hole": "535.1 (1.14), 537.2 (1.24), 544.6 (0.56)", "LAK, whole hole": "534.2 (1.06), 537.0 (0.95), 544.7 (0.46)"}, "edge_eV": {"r²SCAN, whole hole": 532.35, "r²SCAN, half a hole": 532.48, "LAK, whole hole": 532.27}, "mean_energy_eV": {"r²SCAN, whole hole": 538.72, "r²SCAN, half a hole": 539.07, "LAK, whole hole": 538.65}}, "absorption_with_the_defect": {"cross-section_in_Mb_at_every_0.5_eV_from_528_eV": {"r²SCAN, whole hole": "0.00 0.00 0.00 0.00 0.00 0.00 0.00 0.00 0.00 0.00 0.02 0.07 0.14 0.27 0.48 0.76 0.95 1.04 1.32 1.54 1.36 1.22 1.18 1.04 0.85 0.79 0.69 0.53 0.48 0.44 0.39 0.36 0.37 0.38 0.41 0.43 0.42 0.40 0.38 0.36 0.36", "r²SCAN, half a hole": "0.00 0.00 0.00 0.00 0.00 0.00 0.00 0.00 0.00 0.01 0.04 0.08 0.13 0.21 0.33 0.50 0.63 0.71 0.90 1.05 1.03 1.11 1.31 1.31 1.13 1.08 1.01 0.96 0.91 0.76 0.65 0.65 0.62 0.55 0.51 0.48 0.47 0.46 0.44 0.43 0.45", "LAK, whole hole": "0.00 0.00 0.00 0.00 0.00 0.00 0.00 0.00 0.00 0.00 0.02 0.06 0.13 0.26 0.47 0.76 1.01 1.13 1.36 1.52 1.34 1.15 1.07 0.98 0.84 0.77 0.68 0.53 0.46 0.43 0.38 0.35 0.35 0.37 0.40 0.43 0.43 0.40 0.38 0.36 0.35"}, "peaks_in_eV_(and_Mb)": {"r²SCAN, whole hole": "537.5 (1.54), 545.5 (0.43)", "r²SCAN, half a hole": "539.2 (1.35)", "LAK, whole hole": "537.4 (1.52), 545.7 (0.43)"}, "edge_eV": {"r²SCAN, whole hole": 534.44, "r²SCAN, half a hole": 534.72, "LAK, whole hole": 534.48}, "mean_energy_eV": {"r²SCAN, whole hole": 539.78, "r²SCAN, half a hole": 540.6, "LAK, whole hole": 539.75}}, "change_from_the_perfect_film_eV": {"edge": {"r²SCAN, whole hole": 2.09, "r²SCAN, half a hole": 2.24, "LAK, whole hole": 2.2}, "mean energy": {"r²SCAN, whole hole": 1.06, "r²SCAN, half a hole": 1.53, "LAK, whole hole": 1.11}}, "run_times": ["r²SCAN ground state, with core levels and field gradients, in VASP, 2 runs (168 to 169 atoms): 512 to 898 s each on 16 vCPUs (AMD EPYC, Intel Xeon).", "r²SCAN single point with a core hole, and its absorption at that density, in VASP, 2 runs (168 to 169 atoms): 1,854 to 2,282 s each on 16 vCPUs (AMD EPYC, Intel Xeon).", "r²SCAN single point with half a core hole, and its absorption at that density, in VASP, 2 runs (168 to 169 atoms): 2,769 to 3,104 s each on 16 vCPUs (AMD EPYC).", "LAK single point with a core hole, and its absorption at that density, in VASP, 2 runs (168 to 169 atoms): 1,530 to 2,643 s each on 16 vCPUs (AMD EPYC, Intel Xeon).", "LAK ground state, with core levels and field gradients, in VASP, 2 runs (168 to 169 atoms): 727 to 802 s each on 16 vCPUs (AMD EPYC, Intel Xeon)."]}